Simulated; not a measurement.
{"title": "HF replacing OH on (*O)₃Si(OH), with NH₃ as the proton's relay, on amorphous SiO₂ with 4.1 OH per nm², at site 1", "sort": "exchange of an end group", "process": "chemical etching, by neutral molecules or atoms in a vacuum, with no ions, light or solvent", "equation": "(*O)₃Si(OH) + HF(g) + NH₃(g) → (*O)₃SiF + H₂O(g) + NH₃(g)", "notation": "A star marks an atom that is bound to the rest of the solid, a dot a dangling bond, and (g) one molecule or atom in the gas.", "surface": "amorphous SiO₂ with 4.1 OH per nm². The values are those of this slab's site 1 alone, and a glass's other sites can differ widely, even with the same formula.", "molecules": ["HF, hydrogen fluoride", "NH₃, ammonia"], "series": [{"series": "A molecule breaks one of a surface atom's bonds (the etchant: HF; the surface: amorphous SiO₂ with 4.1 OH per nm²; the site: 1; the bond: to OH; the atom's end groups: (OH); the atom's bonds to the solid: 3)", "what_changes": "the proton's relay", "here": "NH₃"}, {"series": "A molecule breaks one of a surface atom's bonds (the etchant: HF; the proton's relay: NH₃; the atom's end groups: (OH); the atom's bonds to the solid: 3; the kind of bond: an end group's)", "what_changes": "the surface and its site", "here": "amorphous SiO₂ with 4.1 OH per nm²; site 1; (*O)₃Si(OH); bond to OH"}], "method": {"slab": "The slab was cut from a glass that the learned potential PET-MAD-S 1.6 quenched from the melt, and that r²SCAN+rVV10 relaxed to zero stress. Its lower part is held, and the cut bonds there are capped with H or OH. That potential chose which silanols to condense, and annealed the top, and r²SCAN+rVV10 then chose among several forms. For this record DFT relaxed all but the 34 held atoms of the slab's 101 (Si₂₉H₁₂O₆₀), in a periodic cell of 12.05 by 12.04 Å at 91° (1.45 nm²) that is 25 Å high.", "dft": "Plane-wave PAW DFT, with a cutoff of 570 eV (around which the plane waves fade out), the Γ point alone, Gaussian smearing of 0.01 eV and a dipole correction. Each gas is one molecule in a box, at the same cutoff. Structures were converged on r²SCAN+rVV10's own forces, to 0.03 eV/Å unless a doubt says otherwise, by our optimiser, in which a learned potential only chooses the next point. Each energy is then a single point with a search for lower electronic states, magnetic ones included. The values in HSE06-D3(BJ), rev-vdW-DF2, RPBE and ωB97M-V are such single points on r²SCAN+rVV10's structures, and not those methods' own minima or saddles. RPBE has no dispersion term, so can put a state that dispersion binds, as it does a large adsorbed molecule, far too high.", "search": "Paths were searched with the potential PET-MAD (PET-MAD-S 1.6, learned from r²SCAN without spin), with D3(BJ) added. From 1 choice of reacting atoms it relaxed 242 poses with the bonds half made, tried to climb from 37 of them to saddles, and drove the bonds from 16 other starts, and found 8 paths, repeats included. 5 of the lowest paths were then tried in DFT. The record gives one that runs downhill from the gas if there is one, and otherwise the lowest, preferring those without side reactions. Each saddle has a negative curvature in DFT, and was followed down on both sides. A lower path, or another reaction altogether, may exist. Any barrier between the gas and the path's start wasn't searched for in DFT. Beside those counts, a second search from 40 new starts, with another learned potential, offered DFT two further paths. The lowest product was also sought by a second search, from new starts. Adsorbed forms were then sought again, by 236 relaxations on PET-MAD, this time also keeping those in which a proton passes to a base. DFT relaxed 3 of the new forms.", "clusters": "A value “on a cluster” is the slab's in ωB97M-V, plus the named method's less ωB97M-V's on H8FNO4Si, which is cut from each structure around the reacting atoms, with H on its 3 cut bonds. A gas is its own cluster. Those runs are the DFT code's, all-electron and scalar-relativistic, with the functionals in x2c-TZVPPall with added diffuse functions, and with no counterpoise correction. CCSD(T) is on restricted Hartree–Fock orbitals, with a frozen core and frozen natural orbitals, in x2c-TZVPPall, and MP2 adds the step to x2c-QZVPPall with diffuse functions, without extrapolating. Whatever the cluster leaves out, such as most of a molecule's binding by dispersion, stays the hybrid's. As a test of the cut, the change from r²SCAN+rVV10 to ωB97M-V in the reaction energy differs by 0.02 eV between cluster and slab, or 5% of that value.", "zero_point_terms": "They are harmonic, from the vibrations of 12 atoms at and around the reacting bonds, with all the others held.", "warnings": "The optimiser's points go through the program's interface for dynamics, which can warn of a trajectory's energy whenever the search jumps to an unrelated structure. A real change of electronic state at a given structure shows against its single point, and is then listed as a doubt."}, "known_errors": ["Where 17 saddles from the same search were set against experiments, mostly for small molecules on silicon and metals, r²SCAN+rVV10's energy from the gas was off by 0.38 eV on average (70% of their mean size), and too low in 16. Against seven measured activation energies of eliminations from silanes, halodisilanes and germanes in the gas, r²SCAN+rVV10 with zero-point terms was off by 0.18 eV on average (8%), and missed our mark on the changes between like reactions (0.28 eV off, or about 100% of their mean size). On those molecules ωB97M-V (7%) and CCSD(T) (5%) met our marks. The highest step of one atom's removal didn't predict the measured activation energies of eight whole etches of Si and SiO₂, and missed our mark. Three of those, all by halogens or their atoms, had a stage for which no path to a stable product was found, and the other five were off by 0.8 eV on average (about 80%).", "In a random 44 steps with a whole barrier, a harder search from another seed moved that by a mean 0.04 eV (3%), and lowered no highest saddle by over 0.05 eV, but in two it found only a barrier 0.3 or 0.5 eV (5 or 48%) higher. Of eight with a partial or stray path, it lowered one by 1.05 eV (75% of those barriers' mean). Of 11 with no barrier, it gave a saddle in one. ", "Energies are electronic ones, extrapolated to no smearing, with no zero-point, thermal or entropy terms and no spin–orbit coupling. They hold for this slab and coverage, and the slab's size wasn't varied for this case.", "A lower adsorbed form may still lie nearby. "], "doubts": ["This is one patch of 1.5 nm² of one glass, whose sites differ from each other and from other patches'. It has strained small rings, and hollows about 5 Å deep.", "Some of these results are doubtful; see the notes after them."], "reacting_bonds": {"mechanism_searched": "The reacting Si atom gains F, and the O atom from which it parts gains H. The proton goes by way of NH₃, which takes it and gives up one of its own.", "site_and_mechanism": "by a relay", "bonds_to_form": ["Si74–F102", "N104–H103", "O98–H105"], "bonds_to_break": ["F102–H103", "N104–H105", "Si74–O98"]}, "outcome": "Two saddles were found on the path. The step's largest rise is from the adsorbed complex to the products apart.", "values": [{"quantity": "barrier, for a part of the step", "definition": "The energy of saddle 1 less that of the adsorbed complex. It's the path's largest rise from a minimum to a later saddle. The path itself starts 0.31 eV above the latter, and no barrier between those two was calculated.", "eV": {"r²SCAN+rVV10": 1.04, "CCSD(T) on a cluster": 1.05, "HSE06-D3(BJ)": 1.19, "rev-vdW-DF2": 1.16, "RPBE": 1.24, "ωB97M-V": 1.02}, "agreement": "The slab's 4 methods with dispersion span 0.17 eV, or 16% of r²SCAN+rVV10's value.", "zero_point_term_to_add_eV": {"r²SCAN+rVV10": 0.01}}, {"quantity": "saddle's energy from the gas, for a part of the step", "definition": "The energy of saddle 1 less that of the reactants apart. It's negative where the saddle lies below the gas's level.", "eV": {"r²SCAN+rVV10": -0.78, "CCSD(T) on a cluster": -0.48, "HSE06-D3(BJ)": -0.57, "rev-vdW-DF2": -0.65, "RPBE": 0.03, "ωB97M-V": -0.59}, "agreement": "The slab's 4 methods with dispersion agree on the sign, and span 0.21 eV, or 27% of r²SCAN+rVV10's value.", "zero_point_term_to_add_eV": {"r²SCAN+rVV10": 0.18}}, {"quantity": "reverse barrier, for a part of the step", "definition": "The energy of saddle 1 less that of the path's end. It's the largest such rise on the way back from the path's end.", "eV": {"r²SCAN+rVV10": 0.86, "CCSD(T) on a cluster": 0.99, "HSE06-D3(BJ)": 0.93, "rev-vdW-DF2": 0.83, "RPBE": 0.83, "ωB97M-V": 0.89}, "agreement": "The slab's 4 methods with dispersion span 0.10 eV, or 12% of r²SCAN+rVV10's value.", "zero_point_term_to_add_eV": {"r²SCAN+rVV10": -0.04}}, {"quantity": "largest rise", "definition": "Each method's own largest rise from one state to a later one, between the reactants and the products, among the states that it calculated. In r²SCAN+rVV10 it's from the adsorbed complex to the products apart.", "eV": {"r²SCAN+rVV10": 1.48, "CCSD(T) on a cluster": 1.18, "HSE06-D3(BJ)": 1.47, "rev-vdW-DF2": 1.51, "RPBE": 1.24, "ωB97M-V": 1.28}, "agreement": "The slab's 4 methods with dispersion span 0.23 eV, or 16% of r²SCAN+rVV10's value.", "zero_point_term_to_add_eV": {"r²SCAN+rVV10": -0.17}}, {"quantity": "adsorption energy", "definition": "The energy of the adsorbed complex less that of the reactants apart. It's negative where the gas binds, and includes a proton's move to a base. Only places near the reacting sites were searched.", "eV": {"r²SCAN+rVV10": -1.83, "CCSD(T) on a cluster": -1.53, "HSE06-D3(BJ)": -1.75, "rev-vdW-DF2": -1.81, "RPBE": -1.2, "ωB97M-V": -1.61}, "agreement": "The slab's 4 methods with dispersion agree on the sign, and span 0.22 eV, or 12% of r²SCAN+rVV10's value. RPBE, without dispersion, has the same sign as r²SCAN+rVV10.", "zero_point_term_to_add_eV": {"r²SCAN+rVV10": 0.17}}, {"quantity": "reaction energy", "definition": "The energy of the products apart less that of the reactants apart. It's negative where the step releases energy. The surface after was relaxed from this path's end, and may not be in its lowest form.", "eV": {"r²SCAN+rVV10": -0.34, "CCSD(T) on a cluster": -0.35, "HSE06-D3(BJ)": -0.29, "rev-vdW-DF2": -0.3, "RPBE": -0.38, "ωB97M-V": -0.33}, "agreement": "The slab's 4 methods with dispersion agree on the sign, and span 0.05 eV, or 15% of r²SCAN+rVV10's value. RPBE, without dispersion, has the same sign as r²SCAN+rVV10.", "zero_point_term_to_add_eV": {"r²SCAN+rVV10": 0.0}}, {"quantity": "reaction energy before anything leaves", "definition": "The energy of the path's end less that of the reactants apart.", "eV": {"r²SCAN+rVV10": -1.64, "CCSD(T) on a cluster": -1.47, "HSE06-D3(BJ)": -1.49, "rev-vdW-DF2": -1.48, "RPBE": -0.8, "ωB97M-V": -1.48}, "agreement": "The slab's 4 methods with dispersion agree on the sign, and span 0.16 eV, or 10% of r²SCAN+rVV10's value. RPBE, without dispersion, has the same sign as r²SCAN+rVV10.", "zero_point_term_to_add_eV": {"r²SCAN+rVV10": 0.22}}, {"quantity": "desorption energy of what leaves", "definition": "The energy of the products apart less that of the path's end. It includes the surface's relaxation afterwards, and no barrier to it was searched for.", "eV": {"r²SCAN+rVV10": 1.3, "CCSD(T) on a cluster": 1.12, "HSE06-D3(BJ)": 1.21, "rev-vdW-DF2": 1.18, "RPBE": 0.42, "ωB97M-V": 1.15}, "agreement": "The slab's 4 methods with dispersion agree on the sign, and span 0.15 eV, or 12% of r²SCAN+rVV10's value. RPBE, without dispersion, has the same sign as r²SCAN+rVV10.", "zero_point_term_to_add_eV": {"r²SCAN+rVV10": -0.22}}], "notes": ["In the adsorbed complex a proton is already shared or has passed to a base, and no other bond has changed. That is the lowest state found before the highest saddle.", "Where two minima follow each other on the path, the saddle between them wasn't located. They can differ in conformation or in bonding.", "A separate search over sites and conformers found no product of this equation alone that lies more than 0.05 eV below this path's.", "No rate is given, since the barrier or the vibrations that were calculated don't support one."], "states": {"about": "All of these are r²SCAN+rVV10's, unless a key names another method. An atom's number is its place in the cell, and a bonded neighbour is any atom within about 1.3 times the sum of the covalent radii, which at a saddle can be a mere contact. Energies count from the surface before the step, with any arriving gas far away. An imaginary wavenumber is from DFT's curvature along a direction that the optimiser's model gave, so its size is a lower limit. Stiff vibrations are the harmonic ones above 1300 cm⁻¹, of the atoms around the reacting bonds alone. A slab's gap and edges are those of the whole thin slab at its k-points, surface states and underside included, so they aren't the material's own. Where a molecule has no bound empty level, its LUMO is a state of its box. The dipole is the whole cell's, and is positive where its positive end is on top.", "in_order": [{"state": "the surface before the step", "is": "a minimum", "lengths_Å": {"Si74–O98": 1.59}, "stiff_vibrations_per_cm": [3479], "bonded_neighbours_Å": {"Si74": "O98 1.59, O77 1.61, O78 1.64, O63 1.65", "O98": "H99 0.98, Si74 1.59"}, "bader_charges_e": {"Si74": 3.35, "O98": -1.49}, "gap_eV": {"r²SCAN+rVV10": 6.22, "HSE06-D3(BJ)": 7.34}, "band_edges_from_the_vacuum_eV": {"r²SCAN+rVV10": {"highest_filled": -8.15, "lowest_empty": -1.93}, "HSE06-D3(BJ)": {"highest_filled": -9.09, "lowest_empty": -1.75}}, "dipole_e_Å": -0.49}, {"state": "the first arriving gas", "is": "a molecule of HF", "lengths_Å": {"F102–H103": 0.92}, "stiff_vibrations_per_cm": [4095], "bonded_neighbours_Å": {"F102": "H103 0.92", "H103": "F102 0.92"}, "bader_charges_e": {"F102": -0.72, "H103": 0.72}, "homo_lumo_gap_eV": {"r²SCAN+rVV10": 9.73, "HSE06-D3(BJ)": 10.74}}, {"state": "the second arriving gas", "is": "a molecule of NH₃", "lengths_Å": {"N104–H105": 1.01}, "stiff_vibrations_per_cm": [1670, 1671, 3475, 3592, 3594], "bonded_neighbours_Å": {"N104": "H107 1.01, H105 1.01, H106 1.01", "H105": "N104 1.01"}, "bader_charges_e": {"N104": -1.05, "H105": 0.35}, "homo_lumo_gap_eV": {"r²SCAN+rVV10": 6.23, "HSE06-D3(BJ)": 6.76}}, {"state": "the adsorbed complex", "is": "a minimum off the path, the lowest that was found before the step's heavy atoms react, which may lie at another site", "energy_eV": -1.83, "lengths_Å": {"N104–H103": 1.19, "F102–H103": 1.24, "N104–H105": 1.02, "F102–H101": 1.58, "F102–H93": 1.7}, "bonded_neighbours_Å": {"H93": "O92 0.98", "H101": "O100 0.99", "F102": "H103 1.24", "H103": "N104 1.19, F102 1.24", "N104": "H106 1.02, H107 1.02, H105 1.02, H103 1.19", "H105": "N104 1.02"}, "bader_charges_e": {"H93": 0.66, "H101": 0.68, "F102": -0.79, "H103": 0.62, "N104": -1.1, "H105": 0.45, "sum over the atoms from the gas": 0.06}, "gap_eV": {"r²SCAN+rVV10": 5.99, "HSE06-D3(BJ)": 7.13}, "dipole_e_Å": -0.77}, {"state": "the path's start", "is": "a minimum", "energy_eV": -1.51, "lengths_Å": {"Si74–F102": 5.01, "N104–H103": 1.35, "O98–H105": 3.41, "F102–H103": 1.08, "N104–H105": 1.01, "Si74–O98": 1.59}}, {"state": "saddle 1", "is": "a saddle", "energy_eV": -0.78, "lengths_Å": {"Si74–F102": 2.09, "N104–H103": 1.2, "O98–H105": 2.65, "F102–H103": 1.22, "N104–H105": 1.01, "Si74–O98": 1.65}, "angles_deg": {"H103–F102–Si74": 114, "O98–Si74–F102": 83, "F102–H103–N104": 170, "H105–N104–H103": 108, "N104–H105–O98": 99, "Si74–O98–H105": 115}, "imaginary_wavenumber_per_cm": 135, "bonded_neighbours_Å": {"Si74": "O77 1.63, O63 1.65, O98 1.65, O78 1.70, F102 2.09", "O98": "H99 0.98, Si74 1.65", "F102": "H103 1.22, Si74 2.09", "H103": "N104 1.20, F102 1.22", "N104": "H107 1.01, H105 1.01, H106 1.02, H103 1.20", "H105": "N104 1.01"}, "bader_charges_e": {"Si74": 3.35, "O98": -1.48, "F102": -0.8, "H103": 0.62, "N104": -1.1, "H105": 0.44}, "gap_eV": {"r²SCAN+rVV10": 6.06, "HSE06-D3(BJ)": 6.81}, "dipole_e_Å": 0.56}, {"state": "intermediate 1", "is": "a minimum", "energy_eV": -1.5, "lengths_Å": {"Si74–F102": 1.76, "N104–H103": 1.06, "O98–H105": 5.23, "F102–H103": 1.57, "N104–H105": 1.02, "Si74–O98": 1.68}}, {"state": "intermediate 2", "is": "a minimum", "energy_eV": -1.14, "lengths_Å": {"Si74–F102": 1.61, "N104–H103": 1.01, "O98–H105": 0.99, "F102–H103": 4.36, "N104–H105": 1.86, "Si74–O98": 1.98}}, {"state": "saddle 2", "is": "a saddle", "energy_eV": -1.13, "lengths_Å": {"Si74–F102": 1.6, "N104–H103": 1.01, "O98–H105": 0.98, "F102–H103": 4.6, "N104–H105": 1.93, "Si74–O98": 2.16}, "angles_deg": {"H103–F102–Si74": 98, "O98–Si74–F102": 79, "F102–H103–N104": 32, "H105–N104–H103": 146, "N104–H105–O98": 165, "Si74–O98–H105": 107}, "imaginary_wavenumber_per_cm": 86, "stiff_vibrations_per_cm": [1665, 1672, 1694, 3122, 3428, 3448, 3546, 3568], "bonded_neighbours_Å": {"Si74": "F102 1.60, O77 1.65, O63 1.65, O78 1.66, O98 2.16", "O98": "H105 0.98, H99 1.00, Si74 2.16", "F102": "Si74 1.60", "H103": "N104 1.01", "N104": "H106 1.01, H103 1.01, H107 1.02", "H105": "O98 0.98"}, "bader_charges_e": {"Si74": 3.35, "O98": -1.28, "F102": -0.87, "H103": 0.39, "N104": -1.12, "H105": 0.6}, "gap_eV": {"r²SCAN+rVV10": 6.28, "HSE06-D3(BJ)": 7.33}, "dipole_e_Å": 0.09}, {"state": "the path's end", "is": "a minimum", "energy_eV": -1.64, "lengths_Å": {"Si74–F102": 1.58, "N104–H103": 1.01, "O98–H105": 0.96, "F102–H103": 5.53, "N104–H105": 3.51, "Si74–O98": 3.31}, "stiff_vibrations_per_cm": [1572, 1659, 1674, 3429, 3538, 3576, 3587, 3830], "bonded_neighbours_Å": {"Si74": "F102 1.58, O77 1.61, O78 1.61, O63 1.63", "O98": "H105 0.96, H99 0.97", "F102": "Si74 1.58", "H103": "N104 1.01", "N104": "H106 1.01, H103 1.01, H107 1.02", "H105": "O98 0.96"}, "bader_charges_e": {"Si74": 3.36, "O98": -1.22, "F102": -0.87, "H103": 0.38, "N104": -1.1, "H105": 0.61}, "gap_eV": {"r²SCAN+rVV10": 5.88, "HSE06-D3(BJ)": 6.9}, "dipole_e_Å": -0.51}, {"state": "the surface after the step", "is": "a minimum", "lengths_Å": {"Si74–F102": 1.58}, "bonded_neighbours_Å": {"Si74": "F102 1.58, O77 1.60, O78 1.61, O63 1.63", "F102": "Si74 1.58"}, "bader_charges_e": {"Si74": 3.36, "F102": -0.86}, "gap_eV": {"r²SCAN+rVV10": 6.24, "HSE06-D3(BJ)": 7.38}, "band_edges_from_the_vacuum_eV": {"r²SCAN+rVV10": {"highest_filled": -8.31, "lowest_empty": -2.07}, "HSE06-D3(BJ)": {"highest_filled": -9.25, "lowest_empty": -1.87}}, "dipole_e_Å": -0.63}, {"state": "the first leaving gas", "is": "a molecule of H₂O", "lengths_Å": {"O98–H105": 0.96}, "stiff_vibrations_per_cm": [1643, 3811, 3913], "bonded_neighbours_Å": {"O98": "H105 0.96, H99 0.96", "H105": "O98 0.96"}, "bader_charges_e": {"O98": -1.14, "H105": 0.57}, "homo_lumo_gap_eV": {"r²SCAN+rVV10": 7.22, "HSE06-D3(BJ)": 7.97}}, {"state": "the second leaving gas", "is": "a molecule of NH₃", "lengths_Å": {"N104–H103": 1.01}, "stiff_vibrations_per_cm": [1669, 1669, 3474, 3591, 3592], "bonded_neighbours_Å": {"H103": "N104 1.01", "N104": "H103 1.01, H107 1.01, H106 1.01"}, "bader_charges_e": {"H103": 0.35, "N104": -1.05}, "homo_lumo_gap_eV": {"r²SCAN+rVV10": 6.23, "HSE06-D3(BJ)": 6.76}}]}, "structures": {"about": "Positions in Å of the reacting groups and the atoms that hold them, with the vacuum along +z. The minima and saddles are r²SCAN+rVV10's. The slab is periodic in its plane, so two bonded atoms may be printed a cell apart.", "the path's start": "O63 7.12 2.83 13.45; Si74 7.37 1.97 14.84; O77 6.16 0.89 14.93; O78 8.71 1.03 14.81; O98 7.36 2.97 16.08; H99 7.40 3.95 15.95; F102 5.00 6.38 15.11; H103 4.70 5.44 14.66; N104 4.43 4.23 14.12; H105 4.24 3.54 14.83; H106 3.63 4.27 13.50; H107 5.24 3.90 13.60", "saddle 1": "O63 7.17 2.71 13.49; Si74 7.43 1.83 14.86; O77 6.24 0.75 15.16; O78 8.56 0.63 14.44; O98 8.38 2.51 16.04; H99 8.42 3.48 15.98; F102 6.00 3.17 15.59; H103 6.14 3.44 16.77; N104 6.43 3.82 17.87; H105 7.09 3.16 18.26; H106 6.90 4.71 17.74; H107 5.64 3.93 18.49", "saddle 2": "O63 7.20 2.82 13.57; Si74 7.55 1.87 14.88; O77 6.29 0.81 14.83; O78 8.77 0.74 14.88; O98 9.23 3.20 15.17; H99 8.75 4.05 15.37; F102 7.15 2.57 16.26; H103 11.27 2.47 18.28; N104 10.61 2.96 17.69; H105 9.64 2.96 16.02; H106 9.77 3.08 18.24; H107 11.00 3.89 17.53", "the path's end": "O63 7.19 2.78 13.56; Si74 7.42 1.77 14.82; O77 6.20 0.72 14.86; O78 8.77 0.90 14.87; O98 9.98 3.40 16.14; H99 9.14 3.86 16.27; F102 7.25 2.61 16.15; H103 13.94 2.32 14.81; N104 13.36 2.50 15.62; H105 10.04 2.64 16.73; H106 13.96 2.43 16.43; H107 13.05 3.46 15.56"}, "notes_on_the_results": {"doubts": ["N104–H105 parted between intermediate 1 and intermediate 2, where no saddle was located, so the saddles given are those of other parts of the step."]}, "run_times": ["search for the step's paths with the learned potential PET-MAD and D3(BJ) (107 atoms): 19,691 s on 16 vCPUs (AMD EPYC).", "starts for a second search with the learned potential PET-MAD and D3(BJ) (107 atoms): 663 s on 8 vCPUs (AMD EPYC).", "searches for saddles and their ends with a learned potential, and not DFT (107 atoms): 145 s on one shared H100.", "single points on a second search's paths with the learned potential PET-MAD and D3(BJ) (107 atoms): 365 s on 4 vCPUs (AMD EPYC).", "r²SCAN+rVV10 relaxation, with the learned potential PET-MAD choosing the steps, 15 runs (100 to 107 atoms): 38 to 1,241 s each on 16 vCPUs (AMD EPYC, Intel Xeon, Intel Xeon 6975P-C).", "r²SCAN+rVV10 single point, with a search for lower electronic states, 21 runs (100 to 107 atoms): 41 to 173 s each on 16 vCPUs (AMD EPYC, Intel Xeon, Intel Xeon 6975P-C, Intel Xeon Platinum 8375C).", "r²SCAN+rVV10 relaxation of a molecule in the DFT code, with the learned potential PET-MAD choosing the steps, 5 runs (2 to 4 atoms): 11 to 22 s each on 8 vCPUs (AMD EPYC, Intel Xeon).", "r²SCAN+rVV10 single point of a molecule in the DFT code, with a search for lower electronic states, 5 runs (2 to 4 atoms): 17 to 82 s each on 8 vCPUs (AMD EPYC, Intel Xeon).", "r²SCAN+rVV10 search for saddles and their ends in the DFT code, with the learned potential PET-MAD choosing the steps (107 atoms): 3,901 s on 16 vCPUs (Intel Xeon).", "search for the lowest product with the learned potential PET-MAD and D3(BJ), 2 runs (103 to 107 atoms): 331 to 452 s each on 16 vCPUs (AMD EPYC, Intel Xeon).", "first guesses at the step's saddles with the learned potential PET-MAD and D3(BJ) (103 atoms): 328 s on 16 vCPUs (Intel Xeon).", "relaxations with a learned potential, and not DFT (100 atoms): 32 s on one shared H100.", "checks of the proposed structures with the learned potential PET-MAD and D3(BJ) (103 atoms): 70 s on 8 vCPUs (AMD EPYC).", "rev-vdW-DF2 single point of a molecule in the DFT code, with a search for lower electronic states, 4 runs (2 to 4 atoms): 9 to 48 s each on 8 vCPUs (AMD EPYC, Intel Xeon).", "RPBE single point of a molecule in the DFT code, with a search for lower electronic states, 4 runs (2 to 4 atoms): 6 to 27 s each on 8 vCPUs (AMD EPYC, Intel Xeon).", "HSE06-D3(BJ) single point of a molecule in the DFT code, with a search for lower electronic states, 4 runs (2 to 4 atoms): 10 to 59 s each on 8 vCPUs (AMD EPYC, Intel Xeon).", "ωB97M-V single point of a molecule in the DFT code, with a search for lower electronic states, 4 runs (2 to 4 atoms): 30 to 148 s each on 8 vCPUs (AMD EPYC, Intel Xeon).", "rev-vdW-DF2 single point, with a search for lower electronic states (101 atoms): 38 s on 16 vCPUs (AMD EPYC).", "RPBE single point, with a search for lower electronic states (101 atoms): 33 s on 16 vCPUs (AMD EPYC).", "HSE06-D3(BJ) single point, with a search for lower electronic states (101 atoms): 164 s on 16 vCPUs (AMD EPYC).", "ωB97M-V single point, with a search for lower electronic states (101 atoms): 512 s on 16 vCPUs (AMD EPYC).", "rev-vdW-DF2 single points on 5 structures in the DFT code, with a search for lower electronic states (107 atoms): 305 s on 16 vCPUs (Intel Xeon).", "RPBE single points on 5 structures in the DFT code, with a search for lower electronic states (107 atoms): 116 s on 16 vCPUs (AMD EPYC).", "HSE06-D3(BJ) single points on 5 structures in the DFT code, with a search for lower electronic states (107 atoms): 1,537 s on 16 vCPUs (Intel Xeon).", "ωB97M-V single points on 5 structures in the DFT code, with a search for lower electronic states (107 atoms): 3,960 s on 16 vCPUs (Intel Xeon).", "r²SCAN+rVV10 force constants by finite differences in the DFT code, 6 runs (100 to 107 atoms): 357 to 1,484 s each on 16 vCPUs (AMD EPYC, Intel Xeon).", "r²SCAN+rVV10 force constants by finite differences in the DFT code, 4 runs (2 to 4 atoms): 25 to 192 s each on 8 vCPUs (AMD EPYC, Intel Xeon).", "search for adsorbed complexes with the learned potential PET-MAD and D3(BJ), 2 runs (107 atoms): 851 to 1,277 s each on 16 vCPUs (AMD EPYC, Intel Xeon).", "single points of a molecule or a capped cluster in HSE06-D3(BJ), ωB97M-V, r²SCAN+rVV10, in a triple-zeta basis, in the DFT code, 10 runs (2 to 15 atoms): 3 to 40 s each on 8 vCPUs (AMD EPYC, AMD EPYC 9755, Intel Xeon).", "CCSD(T) of a molecule or a capped cluster in a triple-zeta basis, with MP2 in a quadruple-zeta one, in the DFT code, 6 runs (2 to 9 atoms): 4 to 47 s each on 8 vCPUs (AMD EPYC, AMD EPYC 9755, Intel Xeon).", "CCSD(T) of a molecule or a capped cluster in a triple-zeta basis, with MP2 in a quadruple-zeta one, in the DFT code, 4 runs (15 atoms): 48 to 81 s each on 16 vCPUs (AMD EPYC, Intel Xeon, Intel Xeon 6975P-C, Intel Xeon Platinum 8488C)."]}